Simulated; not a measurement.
{"formula": "Y2Pt4Al3Si", "space_group": "P-4m2", "property": "electric field gradients and quadrupole couplings", "method": {"name": "r²SCAN", "program": "dft", "known_error": "These runs use's own PAW data, which differ from the ground state's."}, "notes": ["The gradients are for atoms at rest. Vzz is the tensor's principal value of largest size. A coupling is the size of eQVzz/h, for the isotope's tabulated quadrupole moment Q (Stone, IAEA, INDC(NDS)-0833, 2021). A site's number counts its element's sites in the structure's order.", "Spin–orbit coupling is left out, which can move the gradients at and beside Pt. In our tests it moved some heavy elements' by next to nothing, and Bi's in Bi₂Se₃ by over half."], "caution": "Some of these results are doubtful; see the notes after them.", "values": {"sites": {"Y": {"Vzz_1e21_V_per_m2": 5.19, "asymmetry": 0.37}, "Pt1": {"Vzz_1e21_V_per_m2": -1.86, "asymmetry": 0.0, "Vzz_axis": "along c"}, "Pt2": {"Vzz_1e21_V_per_m2": -1.24, "asymmetry": 0.0, "Vzz_axis": "along c"}, "Pt3": {"Vzz_1e21_V_per_m2": -10.1, "asymmetry": 0.32, "Vzz_axis": "at right angles to c"}, "Al1": {"Vzz_1e21_V_per_m2": -1.58, "asymmetry": 0.0, "isotope": "27Al", "quadrupole_coupling_size_MHz": 5.6, "highest_NQR_line_MHz": 1.68}, "Al2": {"Vzz_1e21_V_per_m2": -1.6, "asymmetry": 0.14, "isotope": "27Al", "quadrupole_coupling_size_MHz": 5.68, "highest_NQR_line_MHz": 1.7}, "Si": {"Vzz_1e21_V_per_m2": -0.51, "asymmetry": 0.0}}}, "structure": {"cell": {"a": 4.143, "c": 10.409}, "sites": [["Y", "2g", 0, 0.5, 0.2581], ["Pt", "1a", 0, 0, 0], ["Pt", "1b", 0.5, 0.5, 0], ["Pt", "2g", 0, 0.5, 0.6306], ["Al", "1c", 0.5, 0.5, 0.5], ["Al", "2g", 0, 0.5, 0.8655], ["Si", "1d", 0, 0, 0.5]], "relaxed_in": "r²SCAN", "starting_structure": "a calculated one from the Alexandria database"}, "ground_state": {"method": "r²SCAN", "program": "dft", "energy_above_hull_meV_per_atom": 28, "magnetic_order": "none"}, "notes_on_the_results": {"notes": ["At Pt2, a coarser mesh of k-points changes the gradient by 18%.", "By Löwdin's projections in the DFT code, Pt1's d orbitals hold 9.01 electrons, and dxy + dx²−y² − (dxz + dyz)/2 − dz² is −0.08, with z along the axis of Vzz; Pt2's d orbitals hold 9.01 electrons, and dxy + dx²−y² − (dxz + dyz)/2 − dz² is −0.08, with z along the axis of Vzz; Pt3's d orbitals hold 9.01 electrons, and dxy + dx²−y² − (dxz + dyz)/2 − dz² is +0.04, with z along the axis of Vzz. These counts move charge from anions to cations, so they compare only between sites with like neighbours, and to about 0.03 electron. A positive imbalance makes Vzz more positive, but uneven p orbitals, which aren't counted, often outweigh it.", "The gradient at Pt1, Pt2 and Pt3 is what is left of large parts that cancel.", "At Y, Al1, Al2 and Si, a coarser mesh of k-points may change the gradient by up to a quarter, or by 0.04 × 10²¹ V/m² where it is small.", "We haven't compared a gradient at Pt1, Pt2 and Pt3 with measurement, so the known error doesn't cover it."]}, "run_times": {"this_property": ["r²SCAN single point with electric field gradients (10 atoms, 2,250 k-points): 2.2 min on 4 vCPUs (Intel Xeon).", "r²SCAN single point with electric field gradients on a coarser k-mesh as a check (10 atoms, 1,014 k-points): 31 s on 4 vCPUs (Intel Xeon).", "r²SCAN single point (10 atoms, 486 k-points): 37 s on 4 vCPUs (AMD EPYC).", "Together these used 13 vCPU-minutes."]}}